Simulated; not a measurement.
{"formula": "Si2ON2", "space_group": "Cmc2_1", "property": "relaxed structure and ground state", "method": {"name": "PBE", "program": "dft", "in_general": "The crystal is relaxed with density functional theory in a plane-wave PAW code, using PBE, a GGA functional, with spin. DFT starts from a learned potential's guess (PET-MAD or PET-OMat) where that lies near the starting structure, and from the starting structure too where the guess goes far. A few collinear magnetic orders are tried wherever a moment survives, and the relaxation keeps the starting symmetry unless such an order lowers it. All this is at 0 K, for perfectly ordered crystals, without zero-point energy, spin–orbit coupling, a Hubbard U or long-range dispersion forces."}, "values": {"volume_Å3_per_atom": 12.17, "density_g_per_cm3": 2.73, "formation_energy_eV_per_atom": -1.606, "band_gap_eV": 4.91, "least_direct_gap_eV": 4.91, "magnetic_order": "none"}, "structure": {"cell": {"a": 8.962, "b": 5.549, "c": 4.896}, "sites": [["Si", "8b", 0.177, 0.1504, 0], ["O", "4a", 0, 0.21, 0.0504], ["N", "8b", 0.2192, 0.1236, 0.6557]], "relaxed_in": "PBE", "starting_structure": "a measured one from the Crystallography Open Database", "before_relaxation": {"space_group": "Cmc2_1", "cell": {"a": 8.872, "b": 5.492, "c": 4.849}, "sites": [["Si", "8b", 0.1768, 0.1511, 0], ["O", "4a", 0, 0.2127, 0.0515], ["N", "8b", 0.219, 0.1229, 0.6548]]}}, "measured": ["Measured at an unlisted temperature: a = 8.872 Å, b = 5.492 Å and c = 4.849 Å (Sjöberg et al., Acta Crystallographica C, 1991; COD 2000185). The relaxed volume is 3.0% larger. In the measured cell, the relaxed fractional coordinates put every atom within 0.02 Å of its measured place."], "notes_on_the_results": {"notes": ["Relaxed Si₂ON₂: space group Cmc2_1, 10 atoms in the primitive cell, 12.17 Å³ per atom, 2.73 g/cm³", "Neighbours: Si has 1 O at 1.64 Å and 3 N (1 at 1.73 and 2 at 1.74 Å) [SiON₃ tetrahedron]. O has 2 Si at 1.64 Å (151° apart). N has 3 Si (1 at 1.73 and 2 at 1.74 Å). The shortest Si–Si distance is 2.96 Å.", "Formation energy: −1.606 eV per atom, from Si (space group Fd-3m), O₂ molecules and N₂ molecules.", "Magnetism: no moments survive from a start with parallel spins.", "Band gap (PBE): 4.91 eV, direct, at Γ."]}, "run_times": {"this_calculation": ["PBE single point, 2 runs (10 atoms): 5 s (72 k-points, spin-polarised) and 6 s (300 k-points) on 4 vCPUs (AMD EPYC).", "PBE relaxation (10 atoms, 72 k-points, 6 steps): 6 s on 4 vCPUs (AMD EPYC).", "PBE single point with band energies, 2 runs (10 atoms, 72 k-points): 5 s (bands at 4 k-points) and 6 s (bands at 100 k-points) on 4 vCPUs (AMD EPYC).", "Together these used 1.9 vCPU-minutes."]}}